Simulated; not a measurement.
{"formula": "C14H28CoN2O16P4", "space_group": "P-1", "property": "effective masses", "method": {"name": "r²SCAN+rVV10 without spin–orbit coupling or phonons, as the bare bands' conductivity masses, averaged over each edge's carriers at 300 K", "program": "The DFT code and BoltzTraP2 26.3.1"}, "notes": ["A carrier's mass is the harmonic mean over directions.", "The distance to the next band is the least at one k-point, among the states within 0.1 eV of the edge.", "A density-of-states mass is that of one band with both spins which would hold as many carriers.", "The moments are held in their order, which a real crystal may have lost at 300 K. Another order, even of nearly the same energy, can halve or double a heavy mass.", "Values are capped at 50 mₑ. A heavier mass is only rough, and the interpolation's noise can make it far too light.", "Coordinates of k are in the reciprocal axes of the conventional cell.", "The remaining notes are on the crystal's structure and ground state.", "Without a U, the gap in r²SCAN+rVV10 of a compound with moments on an open d shell can be several times too narrow.", "r²SCAN+rVV10 can choose the wrong magnetic order, or give one to a crystal that really has none."], "caution": "Some of these results are doubtful; see the notes after them.", "values": {"electron_mass_mₑ": "over 50", "electron_masses_by_direction_mₑ": {"at 6° from b": "over 50", "at 9° from the normal to the bc plane": "over 50", "normal to the ab plane": "over 50"}, "electron_density_of_states_mass_mₑ": 13, "effective_density_of_conduction_states_at_300_K_per_cm3": 1.1e+21, "conduction_bottom_at": "zone-boundary point k = (0.5, −0.5, 0)", "distance_to_the_next_conduction_band_of_its_spin_eV": 1.1, "distance_to_the_conduction_bottom_of_the_other_spin_eV": 1.1, "hole_mass_mₑ": "over 50", "hole_masses_by_direction_mₑ": {"at 11° from [1−10]": "over 50", "at 11° from [110]": "over 50", "normal to the ab plane": "over 50"}, "hole_density_of_states_mass_mₑ": 13, "effective_density_of_valence_states_at_300_K_per_cm3": 1.2e+21, "valence_top_at": "Γ", "distance_to_the_next_valence_band_of_its_spin_eV": 0.06, "distance_to_the_valence_top_of_the_other_spin_eV": 1.05}, "structure": {"cell": {"a": 7.397, "b": 7.347, "c": 11.54, "alpha": 96.83, "beta": 94.59, "gamma": 104.99}, "sites": [["N", "2i", 0.1916, 0.204, 0.7342], ["H", "2i", 0.0656, 0.7231, 0.6275], ["H", "2i", 0.0817, 0.5301, 0.1411], ["H", "2i", 0.1409, 0.6505, 0.3478], ["H", "2i", 0.0867, 0.0882, 0.7471], ["H", "2i", 0.1814, 0.8999, 0.3611], ["H", "2i", 0.1677, 0.3227, 0.7837], ["H", "2i", 0.2561, 0.796, 0.4796], ["H", "2i", 0.2374, 0.308, 0.289], ["H", "2i", 0.2463, 0.3557, 0.0453], ["H", "2i", 0.3172, 0.184, 0.7701], ["H", "2i", 0.3664, 0.2132, 0.0178], ["H", "2i", 0.444, 0.9039, 0.7793], ["H", "2i", 0.4938, 0.243, 0.6235], ["H", "2i", 0.5202, 0.2966, 0.4153], ["Co", "1a", 0, 0, 0], ["C", "2i", 0.0402, 0.2407, 0.5431], ["C", "2i", 0.0581, 0.2689, 0.4267], ["C", "2i", 0.1441, 0.7778, 0.4085], ["C", "2i", 0.201, 0.2307, 0.611], ["C", "2i", 0.2286, 0.2874, 0.3801], ["C", "2i", 0.3726, 0.2501, 0.5667], ["C", "2i", 0.3866, 0.2791, 0.4506], ["P", "2i", 0.2239, 0.7318, 0.861], ["P", "2i", 0.2948, 0.7868, 0.1154], ["O", "2i", 0.1055, 0.8694, 0.8626], ["O", "2i", 0.1181, 0.5242, 0.8428], ["O", "2i", 0.1375, 0.8801, 0.1195], ["O", "2i", 0.2238, 0.5712, 0.1311], ["O", "2i", 0.2429, 0.2328, 0.0011], ["O", "2i", 0.3614, 0.7791, 0.9845], ["O", "2i", 0.3711, 0.764, 0.7709], ["O", "2i", 0.4726, 0.8795, 0.1959]], "relaxed_in": "r²SCAN+rVV10", "starting_structure": "a measured one from the Crystallography Open Database"}, "ground_state": {"method": "r²SCAN+rVV10", "program": "dft", "energy_above_hull_meV_per_atom": 74, "magnetic_order": "ferromagnetic", "kind_of_order_is_decided_in_this_method": false}, "notes_on_the_results": {"notes": ["Electrons, whose edge lies at the zone-boundary point k = (0.5, −0.5, 0): 160 mₑ at 6° from b, 570 at 9° from the normal to the bc plane and over 100000 normal to the ab plane, with a harmonic mean of 370. Their density-of-states mass, that of one band with both spins which would hold as many carriers as all their valleys do, is 12.8 mₑ. At the edge's own wavevector, the next band of its spin lies 1.11 eV higher. Among the states within 0.1 eV of the edge, that vertical distance falls to about 1.10 eV. The other spin's edge lies about 1.10 eV higher.", "Holes, whose edge lies at Γ: 180 mₑ at 11° from [1−10], 320 at 11° from [110] and 18000 normal to the ab plane, with a harmonic mean of 340. Their density-of-states mass, that of one band with both spins which would hold as many carriers as all their valleys do, is 13.1 mₑ. At the edge's own wavevector, the next band of its spin lies 0.10 eV lower. Among the states within 0.1 eV of the edge, that vertical distance falls to about 0.06 eV. The other spin's edge lies about 1.05 eV lower.", "HSE06 puts the conduction bottom at zone-boundary point k = (0.5, −0.5, 0.5), so the electrons' masses may differ from these.", "HSE06 puts the valence top at zone-boundary point k = (0, 0, 0.5), so the holes' masses may differ from these.", "The gap of these bands, 1.97 eV, is well under HSE06's, 4.99, but HSE06 can overstate the gaps of such compounds, so either may be the nearer.", "The remaining notes are on the crystal's structure and ground state.", "The magnetic order is undecided, since the lowest states are too close to rank with confidence. The spins lie 7.3 Å or more apart and hardly couple, so they would be paramagnetic at all but the lowest temperatures."], "on_the_method": {"known_error": "We have no test on magnets or on crystals of molecules or on bands as narrow as its electrons' and holes', whose masses depend strongly on the functional, and whose real carriers often hop as small polarons."}}, "run_times": {"this_property": ["r²SCAN+rVV10 single point with band energies, 4 runs (65 atoms, 80 k-points, spin-polarised): from 86 s (bands at 40 k-points) to 12 min (bands at 320 k-points) on 16 vCPUs (Intel Xeon), summing to 28 min.", "BoltzTraP2, band interpolation and Boltzmann transport (65 atoms, 3 bands, 51 irreducible k-points): 2 s on 4 vCPUs (Intel Xeon).", "Together these used 7.3 vCPU-hours."]}}